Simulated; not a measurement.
{"formula": "MgF2", "space_group": "P4_2/mnm", "property": "the optical frequencies, with the atoms that move in each", "method": {"name": "lattice dynamics at Γ, starting from the crystal as relaxed in r²SCAN-L", "program": "VASP 6.6.1", "run_in": "r²SCAN-L", "as_run": ["VASP calculated the vibrations at Γ from displacements in r²SCAN-L, for the relaxed crystal."], "in_general": "The harmonic frequencies at the zone centre of the primitive cell are calculated in the ground state's own method and magnetic order, for a metal or an insulator. They leave out the longitudinal shift, anharmonicity and the rest of the zone, so they can't show that a crystal is stable. Against 15 or more crystals' measurements, r²SCAN's and HSE06's highest frequency was typically 2 or 3% off, more if soft. Our DFT code gives the force constants, or VASP the forces on displaced atoms, from which our own scripts take them. The scripts impose the crystal's symmetry and the acoustic sum rule, and find the modes."}, "notes": ["VASP calculated the vibrations at Γ from displacements in r²SCAN-L, for the relaxed crystal."], "structure": {"cell": {"a": 4.617, "c": 3.042}, "sites": [["Mg", "2a", 0, 0, 0], ["F", "4f", 0.303, 0.303, 0]], "relaxed_in": "r²SCAN-L", "starting_structure": "a measured one from the Crystallography Open Database"}, "values": {"lowest_optical_vibration_at_Γ_in_cm⁻¹": 86, "highest_vibration_at_Γ_without_the_longitudinal_shift_in_cm⁻¹": 518}, "notes_on_the_results": {"notes": ["Optical vibrations at Γ in cm⁻¹, each with the element that has the largest share of its kinetic energy: 86 (100% F), 207 (55% Mg), 246 (×2, 71% F), 298 (×2, 100% F), 299 (100% F), 407 (61% Mg), 413 (100% F), 416 (×2, 98% Mg), 431 (55% F), 462 (×2, 65% F), 518 (100% F). In a polar crystal these are the transverse frequencies.", "Each element's frequency in cm⁻¹, if one of its atoms moved in every primitive cell, all in step, with the other atoms held, as a root mean square over sites and directions: Mg 348 and F 326. That leaves out the forces between an atom and its own copies, the nearest 3.0 Å away, so an atom that moved alone could be far faster. The root mean square of all the frequencies at Γ, with the three acoustic ones as zero, is 333 cm⁻¹."]}, "run_times": {"this_calculation": ["VASP, r²SCAN-L forces in one displaced cell for Γ phonons, 8 runs (6 atoms, 128 k-points): 19 to 34 s each on 16 vCPUs (AMD EPYC), summing to 3.5 min."]}}